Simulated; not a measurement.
{"formula": "Ni2AuGa", "space_group": "P4/mmm", "property": "optical response and colour of a metal", "method": {"name": "r²SCAN", "program": "dft", "known_error": "In our tests on 21 metals, its reflectance near 633 nm missed the measured one by 4 percentage points in the median, but by 19 to 28 in copper, TiN and AuAl₂, and in an earlier test by 38 in VN."}, "notes": ["The spectrum is that of independent particles, without local fields or spin–orbit coupling. The free electrons' damping isn't calculated, but taken as 0.1 eV. The transitions between bands are smeared by 0.1 eV, and their lifetimes, which would smooth peaks and dips, are left out.", "A reflectance is a flat surface's at normal incidence, and the colour is that of its mirror reflection in daylight. They and ε are means over polarisations. The film is free-standing and has that mean ε, and the sunlight is AM1.5G. The sphere is far smaller than the wavelength, and a value for a range is a mean over photon energy.", "r²SCAN puts the filled d bands of Au too high, so any transitions from them begin too low, in a true metal by some tenths of an eV.", "The lowest plasmon is taken as the first energy at which ε₁ rises through zero with an ε₂ under 2, or under 5 if that zero is sharp. The strongest peak of energy loss can lie far higher. Over 8 eV ε₁ often grazes zero, so the plasmon can be many eV wide, and another zero could have counted. Its energy hasn't been tested against measurement."], "structure": {"cell": {"a": 3.805, "c": 3.57}, "sites": [["Ni", "2e", 0, 0.5, 0.5], ["Au", "1a", 0, 0, 0], ["Ga", "1c", 0.5, 0.5, 0]], "relaxed_in": "r²SCAN", "starting_structure": "a calculated one from the Alexandria database"}, "values": {"unscreened_plasma_energy_of_free_electrons_eV": 2.5, "least_unscreened_plasma_energy_over_polarisations_eV": 2.3, "polarisation_of_plasmon_and_onset": "along c", "lowest_plasmon_eV": 14.52, "interband_onset_eV": null, "reflectance_percent": {"450 nm": 53, "550 nm": 58, "633 nm": 63, "650 nm": 63}, "permittivity_at_633_nm": {"ε1": -8.0, "ε2": 21}, "interband_ε2": {"0.5 eV": 31, "0.75 eV": 48, "1 eV": 86, "1.25 eV": 69, "1.5 eV": 38, "2 eV": 20, "3 eV": 12, "5 eV": 8.2}, "plasmonic_quality_−ε1/ε2_at_633_nm": 0.39, "colour_CIELAB": {"L*": 81, "a*": 2, "b*": 6, "C*": 6}, "sunlight_absorbed_by_an_opaque_piece_percent": 37, "daylight_through_a_10_nm_film_percent": 25, "width_of_hyperbolic_range_eV": 0.0, "absorption_of_a_small_sphere_in_water_um2_per_um3": {"400 to 700 nm": 17, "700 to 1350 nm": 3.0}, "mean_interband_ε2_from_800_to_2500_nm": 58}, "ground_state": {"method": "r²SCAN", "program": "dft", "energy_above_hull_meV_per_atom": 61, "magnetic_order": "none"}, "notes_on_the_results": {"notes": ["The free electrons' plasma energy is 2.50 eV (2.3 across c and 2.8 along c). The plasmon is given for light polarised along c, where the crystal conducts best. That polarisation's ε₁ first rises through zero at 0.30 eV, but with an ε₂ of 44 that is too damped to count as a plasmon. The lowest zero that is sharp, or has little loss, is the plasmon at 14.52 eV.", "Up to 8 eV, the mean ε₂ of the transitions between bands has local peaks of 86 at 1.1 eV and 15 at 3.7 eV. For light polarised along c, the ε₂ of the transitions between bands is already over 1 at 0.3 eV, the lowest energy that is looked at, so no onset is given. A clear window, in which it stays under 1 just above the plasmon, is looked for only where the plasmon lies under 5 eV.", "At 633 nm, by axis, ε is −3.1 + 21i across c and −18 + 20i along c. Depending on the polarisation, it reflects 57% across c and 73% along c, a contrast of 16 points.", "Between 0.5 and 5 eV, a small sphere of it in water absorbs with its most prominent peak at 3.27 eV, where its cross-section for each volume is 30 μm² per μm³ and ε is −0.30 + 9.0i for the polarisation that absorbs most. By 5 eV that cross-section has risen further, to 60. The sphere's plasmon needs ε₁ near −3.5 and a small ε₂.", "From 3.65 eV to 3.92 eV, ε₁ is negative for one polarisation and positive for another, and that is the widest of several such stretches. But to count as hyperbolic it has to be larger in size than ε₂ in both, and no such range is 0.05 eV wide. Within that stretch it comes nearest at 3.69 eV, where ε is −1.2 + 16i across c and 0.90 + 11i along c."]}, "run_times": {"this_property": ["r²SCAN single point with independent-particle optics (4 atoms, 1,134 k-points, 567-point k-mesh for the optics, 64 bands, k·p interpolation between the k-points): 41 s on 4 vCPUs (AMD EPYC)."]}}